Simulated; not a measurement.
{"formula": "La5Ru19P12", "space_group": "P-62m", "property": "surface energy and work function", "of": {"face": "(1 1 -2 0)", "terminations": ["2 P, with 2 P at 0.20 Å and 2 Ru at 0.61 Å beneath it as cut", "2 P, with Ru at 0.14 Å beneath it as cut"]}, "method": {"name": "r²SCAN on a slab", "program": "dft", "known_error": "In our r²SCAN tests, work functions were 0.2 eV too low on average and up to 0.7 (37 faces of 16 crystals), and five elements' mean surface energies within 21% of measurement; compounds' are untested."}, "notes": ["The surface stress is rough: in our test on one face of a metal, it went from 0.8 to 1.9 N/m with the mesh and the thickness.", "The slab's two sides differ, so its energy and stress are their means, and any pair of numbers is in the order of the terminations.", "The slab is bare and stoichiometric. A learned potential (PET-OMat) chose its cut and starting positions, from which r²SCAN relaxed it, with its middle held. A reconstruction may have been missed, and no other thickness was tried."], "structure": {"cell": {"a": 12.625, "c": 4.026}, "sites": [["La", "2c", "1/3", "2/3", 0], ["La", "3g", 0.1832, 0, 0.5], ["Ru", "1a", 0, 0, 0], ["Ru", "3f", 0.5554, 0, 0], ["Ru", "3g", 0.7138, 0, 0.5], ["Ru", "6j", 0.1848, 0.8057, 0], ["Ru", "6k", 0.1237, 0.4919, 0.5], ["P", "3f", 0.3774, 0, 0], ["P", "3f", 0.81, 0, 0], ["P", "6k", 0.1708, 0.6965, 0.5]], "relaxed_in": "r²SCAN", "starting_structure": "a calculated one from the Materials Project", "slab": {"atoms": 72, "thickness_A": 12.6, "surface_cell": {"a": 4.03, "b": 21.87, "gamma": 90.0}}}, "values": {"mean_surface_energy_J_per_m2": 1.9, "work_function_eV": [4.79, 3.62], "mean_tensile_surface_stress_averaged_over_directions_N_per_m": 1.6, "outer_atoms_move_out_from_slab_middle_A": [{"P": -0.07}, {"P": -0.28}]}, "ground_state": {"method": "r²SCAN", "program": "dft", "energy_above_hull_meV_per_atom": 4, "magnetic_order": "none"}, "notes_on_the_results": {"notes": ["The cut breaks 20.4 Ru–P (2.27 to 2.83 Å), 11.4 La–Ru (3.07 to 3.18 Å), 11.4 Ru–Ru (2.84 to 2.85 Å), 9.1 La–P (3.03 to 3.10 Å) and 2.3 La–La (4.01 Å) bonds per nm², for the two new faces together.", "Another cut of this face gives 1.92 J/m², as the mean of its two sides."]}, "run_times": {"this_property": ["The learned potential PET-OMat, first guess at the structure, which DFT may not use (36 atoms): 17 s on 4 vCPUs (Intel Xeon).", "The learned potential PET-OMat, screening and relaxations of candidate slabs, 4 runs: from 73 s (at most 112 atoms, 1 face) to 4.2 min (at most 112 atoms, 6 faces) on 16 vCPUs (AMD EPYC), summing to 9.6 min.", "r²SCAN relaxation in a fixed cell (36 atoms, 27 k-points, cell with vacuum, 7 steps): 49 s on 16 vCPUs (AMD EPYC).", "r²SCAN single point, 10 runs: from 76 s (36 atoms, 70 k-points, cell with vacuum) to 11 min (108 atoms, 28 k-points, cell with vacuum) on 16 vCPUs (Intel Xeon), summing to 45 min.", "r²SCAN relaxation in a fixed cell, 5 runs (cell with vacuum): from 3.0 min (72 atoms, 18 k-points, 7 steps) to 29 min (108 atoms, 18 k-points, 8 steps) on 16 vCPUs (Intel Xeon), summing to 65 min.", "Together these used 32 vCPU-hours.", "These runs were for 6 cuts of its faces together."]}}